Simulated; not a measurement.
{"material": "amorphous Sr₀.₈Mg₀.₂O₁ on 4H-SiC", "family": "amorphous insulators on GaN and silicon carbide", "design": {"channel": "4H-SiC", "host": "Sr", "guest": "Mg", "share": 0.2, "nitrogen": 0}, "what": "one periodic stack of amorphous Sr₀.₈Mg₀.₂O₁ and 4H-SiC(0001), with two interfaces", "formula": "Mg10Sr40C120H24O62Si120", "method": "Quenched from the melt with the learned potential PET-MAD, and partly relaxed in r²SCAN with the channel's inner planes held. The barriers use this stack's line-up, HSE06 edges for the channel, and dielectric-dependent PBE0 edges for the vibrating glass. The channel is two mirrored halves, whose backs are capped with hydrogen and face each other across a gap.", "check_against_measurements": {"summary": "Barriers for holes were compared with 18 photoemission values from three groups, mostly of simple oxides on GaN. A change of insulator within one group's values was 0.63 eV off, against 1.03 eV for predicting no change, but among the metal oxides alone it was hardly better than predicting no change. Barriers for electrons failed the same check (1.6 eV off, no better than no change), and oxynitrides, the interface's own dipole and the other properties are unchecked.", "properties": {"barrier for holes": {"bar": "missed, with an error in a change of 0.63 eV, where 0.5 was allowed and predicting no change gives 1.03", "least_change_taken_as_resolved": "0.65 eV"}}, "failed": {"barrier for electrons": "an error in a change of 1.63 eV, against a bar of 0.50 and 1.60 for predicting no change"}}, "known_limit": "Against 12 measured cases on GaN and SiC, ten of this method's conduction edges were within about 0.8 eV, as often high as low. MgO's was about 3 eV too low, and that of an oxide of Al and Ti 1.5 eV too high. So a change in the barrier for electrons between insulators was no better than predicting none.", "caveats": ["By our own rule, a cell is partly crystallised if its cations' strongest Bragg peak is over half a perfect crystal's. Glassy ones have 0.15 to 0.4 of it, and some lie between.", "The hybrid's gaps of these glasses can miss those of real films by about 2 eV either way. Silica's is 9.9 eV against a measured 8.9 (Afanas'ev and Stesmans, 2000), and MgO's barriers on GaN are 2.3 eV for holes and 0.1 for electrons, against a measured 1.2 and 2.8 (Supardan and colleagues, 2019)."], "quench_ps": 13.8, "partly_crystallised": false, "strongest_bragg_peak_of_the_cations": 0.263, "barriers_ev": {"electrons": 0.081, "holes": 1.363}, "r2scan_gap_at_one_k_point_ev": 0.782, "largest_force_left_ev_angstrom": 0.048, "structure_from_learned_potential": {"lattice_angstrom": [[9.228, 5.328, 0.0], [-9.228, 5.328, 0.0], [0.0, 0.0, 49.873]], "sites_fractional": [["Si", 0.9984, 0.504, 0.551], ["Si", 0.1665, 0.8345, 0.5408], ["Si", 0.004, 0.0049, 0.5511], ["Si", 0.1672, 0.3355, 0.5523], ["Si", 0.3328, 0.6681, 0.5491], ["Si", 0.3367, 0.1675, 0.5515], ["Si", 0.5025, 0.5017, 0.551], ["Si", 0.6672, 0.8317, 0.5494], ["Si", 0.5032, 0.0028, 0.5462], ["Si", 0.6671, 0.3344, 0.5514], ["Si", 0.8355, 0.6694, 0.5511], ["Si", 0.8315, 0.1646, 0.5516], ["C", 0.1666, 0.667, 0.5359], ["C", 0.3348, 0.0016, 0.5359], ["C", 0.1703, 0.1701, 0.538], ["C", 0.3335, 0.5014, 0.5376], ["C", 0.5005, 0.8329, 0.5358], ["C", 0.5005, 0.3334, 0.5376], ["C", 0.6689, 0.6674, 0.5369], ["C", 0.8347, 0.0003, 0.5374], ["C", 0.6691, 0.1698, 0.5367], ["C", 0.8329, 0.5018, 0.5373], ["C", 0.0009, 0.8364, 0.5366], ["C", 0.9994, 0.3348, 0.5385], ["Si", 0.1662, 0.6652, 0.498], ["Si", 0.3344, 0.0015, 0.4979], ["Si", 0.1675, 0.1684, 0.5], ["Si", 0.3334, 0.4996, 0.4998], ["Si", 0.5006, 0.8333, 0.4985], ["Si", 0.5, 0.3338, 0.4999], ["Si", 0.6668, 0.6661, 0.4995], ["Si", 0.8339, 0.0007, 0.4997], ["Si", 0.6678, 0.1677, 0.4992], ["Si", 0.8323, 0.4995, 0.4998], ["Si", 0.9987, 0.8338, 0.4984], ["Si", 0.9995, 0.333, 0.5002], ["C", 0.1667, 0.5, 0.4865], ["C", 0.3333, 0.8333, 0.4865], ["C", 0.1667, 1.0, 0.4865], ["C", 0.3333, 0.3333, 0.4865], ["C", 0.5, 0.6667, 0.4865], ["C", 0.5, 0.1667, 0.4865], ["C", 0.6667, 0.5, 0.4865], ["C", 0.8333, 0.8333, 0.4865], ["C", 0.6667, 1.0, 0.4865], ["C", 0.8333, 0.3333, 0.4865], ["C", 0.0, 0.6667, 0.4865], ["C", 0.0, 0.1667, 0.4865], ["Si", 0.1667, 0.5, 0.4485], ["Si", 0.3333, 0.8333, 0.4485], ["Si", 0.1667, 1.0, 0.4485], ["Si", 0.3333, 0.3333, 0.4485], ["Si", 0.5, 0.6667, 0.4485], ["Si", 0.5, 0.1667, 0.4485], ["Si", 0.6667, 0.5, 0.4485], ["Si", 0.8333, 0.8333, 0.4485], ["Si", 0.6667, 1.0, 0.4485], ["Si", 0.8333, 0.3333, 0.4485], ["Si", 0.0, 0.6667, 0.4485], ["Si", 0.0, 0.1667, 0.4485], ["C", 0.1667, 0.6667, 0.4359], ["C", 0.3333, 0.0, 0.4359], ["C", 0.1667, 0.1667, 0.4359], ["C", 0.3333, 0.5, 0.4359], ["C", 0.5, 0.8333, 0.4359], ["C", 0.5, 0.3333, 0.4359], ["C", 0.6667, 0.6667, 0.4359], ["C", 0.8333, 0.0, 0.4359], ["C", 0.6667, 0.1667, 0.4359], ["C", 0.8333, 0.5, 0.4359], ["C", 0.0, 0.8333, 0.4359], ["C", 0.0, 0.3333, 0.4359], ["Si", 0.1667, 0.6667, 0.398], ["Si", 0.3333, 0.0, 0.398], ["Si", 0.1667, 0.1667, 0.398], ["Si", 0.3333, 0.5, 0.398], ["Si", 0.5, 0.8333, 0.398], ["Si", 0.5, 0.3333, 0.398], ["Si", 0.6667, 0.6667, 0.398], ["Si", 0.8333, 0.0, 0.398], ["Si", 0.6667, 0.1667, 0.398], ["Si", 0.8333, 0.5, 0.398], ["Si", 0.0, 0.8333, 0.398], ["Si", 0.0, 0.3333, 0.398], ["C", 1.0, 0.5, 0.3855], ["C", 0.1667, 0.8333, 0.3855], ["C", 0.0, 0.0, 0.3855], ["C", 0.1667, 0.3333, 0.3855], ["C", 0.3333, 0.6667, 0.3855], ["C", 0.3333, 0.1667, 0.3855], ["C", 0.5, 0.5, 0.3855], ["C", 0.6667, 0.8333, 0.3855], ["C", 0.5, 1.0, 0.3855], ["C", 0.6667, 0.3333, 0.3855], ["C", 0.8333, 0.6667, 0.3855], ["C", 0.8333, 0.1667, 0.3855], ["Si", 1.0, 0.5, 0.3475], ["Si", 0.1667, 0.8333, 0.3475], ["Si", 0.0, 0.0, 0.3475], ["Si", 0.1667, 0.3333, 0.3475], ["Si", 0.3333, 0.6667, 0.3475], ["Si", 0.3333, 0.1667, 0.3475], ["Si", 0.5, 0.5, 0.3475], ["Si", 0.6667, 0.8333, 0.3475], ["Si", 0.5, 1.0, 0.3475], ["Si", 0.6667, 0.3333, 0.3475], ["Si", 0.8333, 0.6667, 0.3475], ["Si", 0.8333, 0.1667, 0.3475], ["C", 0.1667, 0.6667, 0.3349], ["C", 0.3333, 0.0, 0.3349], ["C", 0.1667, 0.1667, 0.3349], ["C", 0.3333, 0.5, 0.3349], ["C", 0.5, 0.8333, 0.3349], ["C", 0.5, 0.3333, 0.3349], ["C", 0.6667, 0.6667, 0.3349], ["C", 0.8333, 0.0, 0.3349], ["C", 0.6667, 0.1667, 0.3349], ["C", 0.8333, 0.5, 0.3349], ["C", 0.0, 0.8333, 0.3349], ["C", 0.0, 0.3333, 0.3349], ["H", 0.1667, 0.6667, 0.3134], ["H", 0.3333, 0.0, 0.3134], ["H", 0.1667, 0.1667, 0.3134], ["H", 0.3333, 0.5, 0.3134], ["H", 0.5, 0.8333, 0.3134], ["H", 0.5, 0.3333, 0.3134], ["H", 0.6667, 0.6667, 0.3134], ["H", 0.8333, 0.0, 0.3134], ["H", 0.6667, 0.1667, 0.3134], ["H", 0.8333, 0.5, 0.3134], ["H", 0.0, 0.8333, 0.3134], ["H", 0.0, 0.3333, 0.3134], ["Si", 0.998, 0.5008, 0.999], ["Si", 0.166, 0.8329, 0.9967], ["Si", 0.0009, 0.9991, 0.9991], ["Si", 0.1647, 0.3358, 0.9979], ["Si", 0.3338, 0.668, 0.0003], ["Si", 0.329, 0.1704, 0.9982], ["Si", 0.4972, 0.5018, 0.0092], ["Si", 0.6652, 0.8362, 0.9992], ["Si", 0.5019, 0.0048, 0.0002], ["Si", 0.6659, 0.3339, 0.9989], ["Si", 0.8259, 0.6606, 0.9976], ["Si", 0.8341, 0.1717, 0.9993], ["C", 0.1666, 0.6685, 0.0118], ["C", 0.3311, 0.0029, 0.0111], ["C", 0.1645, 0.1685, 0.0119], ["C", 0.3294, 0.4999, 0.0134], ["C", 0.5003, 0.8353, 0.0128], ["C", 0.4983, 0.3339, 0.0125], ["C", 0.6658, 0.6702, 0.0125], ["C", 0.833, 0.0008, 0.0117], ["C", 0.6674, 0.17, 0.0128], ["C", 0.8306, 0.4999, 0.0122], ["C", 0.997, 0.8295, 0.0108], ["C", 0.0007, 0.3358, 0.0123], ["Si", 0.1664, 0.6677, 0.0498], ["Si", 0.3319, 0.9999, 0.0496], ["Si", 0.1657, 0.1665, 0.0499], ["Si", 0.3313, 0.4996, 0.0515], ["Si", 0.5003, 0.8343, 0.0504], ["Si", 0.4997, 0.332, 0.0511], ["Si", 0.668, 0.6686, 0.0512], ["Si", 0.8334, 0.0006, 0.0499], ["Si", 0.6675, 0.1677, 0.0503], ["Si", 0.8335, 0.5001, 0.0499], ["Si", 0.0, 0.8322, 0.0494], ["Si", 0.9999, 0.3334, 0.05], ["C", 0.1667, 0.5, 0.063], ["C", 0.3333, 0.8333, 0.063], ["C", 0.1667, 1.0, 0.063], ["C", 0.3333, 0.3333, 0.063], ["C", 0.5, 0.6667, 0.063], ["C", 0.5, 0.1667, 0.063], ["C", 0.6667, 0.5, 0.063], ["C", 0.8333, 0.8333, 0.063], ["C", 0.6667, 1.0, 0.063], ["C", 0.8333, 0.3333, 0.063], ["C", 0.0, 0.6667, 0.063], ["C", 0.0, 0.1667, 0.063], ["Si", 0.1667, 0.5, 0.101], ["Si", 0.3333, 0.8333, 0.101], ["Si", 0.1667, 1.0, 0.101], ["Si", 0.3333, 0.3333, 0.101], ["Si", 0.5, 0.6667, 0.101], ["Si", 0.5, 0.1667, 0.101], ["Si", 0.6667, 0.5, 0.101], ["Si", 0.8333, 0.8333, 0.101], ["Si", 0.6667, 1.0, 0.101], ["Si", 0.8333, 0.3333, 0.101], ["Si", 0.0, 0.6667, 0.101], ["Si", 0.0, 0.1667, 0.101], ["C", 0.1667, 0.6667, 0.1136], ["C", 0.3333, 0.0, 0.1136], ["C", 0.1667, 0.1667, 0.1136], ["C", 0.3333, 0.5, 0.1136], ["C", 0.5, 0.8333, 0.1136], ["C", 0.5, 0.3333, 0.1136], ["C", 0.6667, 0.6667, 0.1136], ["C", 0.8333, 0.0, 0.1136], ["C", 0.6667, 0.1667, 0.1136], ["C", 0.8333, 0.5, 0.1136], ["C", 0.0, 0.8333, 0.1136], ["C", 0.0, 0.3333, 0.1136], ["Si", 0.1667, 0.6667, 0.1515], ["Si", 0.3333, 0.0, 0.1515], ["Si", 0.1667, 0.1667, 0.1515], ["Si", 0.3333, 0.5, 0.1515], ["Si", 0.5, 0.8333, 0.1515], ["Si", 0.5, 0.3333, 0.1515], ["Si", 0.6667, 0.6667, 0.1515], ["Si", 0.8333, 0.0, 0.1515], ["Si", 0.6667, 0.1667, 0.1515], ["Si", 0.8333, 0.5, 0.1515], ["Si", 0.0, 0.8333, 0.1515], ["Si", 0.0, 0.3333, 0.1515], ["C", 1.0, 0.5, 0.164], ["C", 0.1667, 0.8333, 0.164], ["C", 0.0, 0.0, 0.164], ["C", 0.1667, 0.3333, 0.164], ["C", 0.3333, 0.6667, 0.164], ["C", 0.3333, 0.1667, 0.164], ["C", 0.5, 0.5, 0.164], ["C", 0.6667, 0.8333, 0.164], ["C", 0.5, 1.0, 0.164], ["C", 0.6667, 0.3333, 0.164], ["C", 0.8333, 0.6667, 0.164], ["C", 0.8333, 0.1667, 0.164], ["Si", 1.0, 0.5, 0.2019], ["Si", 0.1667, 0.8333, 0.2019], ["Si", 0.0, 0.0, 0.2019], ["Si", 0.1667, 0.3333, 0.2019], ["Si", 0.3333, 0.6667, 0.2019], ["Si", 0.3333, 0.1667, 0.2019], ["Si", 0.5, 0.5, 0.2019], ["Si", 0.6667, 0.8333, 0.2019], ["Si", 0.5, 1.0, 0.2019], ["Si", 0.6667, 0.3333, 0.2019], ["Si", 0.8333, 0.6667, 0.2019], ["Si", 0.8333, 0.1667, 0.2019], ["C", 0.1667, 0.6667, 0.2146], ["C", 0.3333, 0.0, 0.2146], ["C", 0.1667, 0.1667, 0.2146], ["C", 0.3333, 0.5, 0.2146], ["C", 0.5, 0.8333, 0.2146], ["C", 0.5, 0.3333, 0.2146], ["C", 0.6667, 0.6667, 0.2146], ["C", 0.8333, 0.0, 0.2146], ["C", 0.6667, 0.1667, 0.2146], ["C", 0.8333, 0.5, 0.2146], ["C", 0.0, 0.8333, 0.2146], ["C", 0.0, 0.3333, 0.2146], ["H", 0.1667, 0.6667, 0.236], ["H", 0.3333, 0.0, 0.236], ["H", 0.1667, 0.1667, 0.236], ["H", 0.3333, 0.5, 0.236], ["H", 0.5, 0.8333, 0.236], ["H", 0.5, 0.3333, 0.236], ["H", 0.6667, 0.6667, 0.236], ["H", 0.8333, 0.0, 0.236], ["H", 0.6667, 0.1667, 0.236], ["H", 0.8333, 0.5, 0.236], ["H", 0.0, 0.8333, 0.236], ["H", 0.0, 0.3333, 0.236], ["O", 0.0019, 0.3586, 0.6971], ["O", 0.8965, 0.0229, 0.9157], ["Mg", 0.4177, 0.3128, 0.8208], ["Sr", 0.8222, 0.9717, 0.6132], ["O", 0.5252, 0.5061, 0.8405], ["Sr", 0.6448, 0.8213, 0.9008], ["O", 0.1805, 0.3543, 0.9659], ["Sr", 0.2314, 0.1194, 0.7504], ["O", 0.7793, 0.3791, 0.6451], ["O", 0.5935, 0.3365, 0.7254], ["Sr", 0.1655, 0.7639, 0.611], ["Sr", 0.9291, 0.1327, 0.7317], ["O", 0.3096, 0.7213, 0.7692], ["O", 0.0159, 0.5343, 0.5824], ["O", 0.4218, 0.1671, 0.8471], ["O", 0.9922, 0.4994, 0.9668], ["Sr", 0.0514, 0.6522, 0.7983], ["O", 0.9987, 0.1705, 0.6434], ["O", 0.8519, 0.6885, 0.5828], ["Sr", 0.4426, 0.838, 0.662], ["O", 0.8637, 0.1048, 0.7814], ["O", 0.8506, 0.7801, 0.8839], ["O", 0.3736, 0.0226, 0.7333], ["O", 0.9557, 0.4604, 0.7665], ["O", 0.567, 0.862, 0.8542], ["Mg", 0.2481, 0.8334, 0.7466], ["O", 0.4294, 0.8434, 0.9157], ["Sr", 0.9083, 0.9035, 0.7879], ["Sr", 0.4094, 0.9377, 0.8709], ["Sr", 0.9462, 0.9273, 0.6696], ["O", 0.2149, 0.1761, 0.806], ["O", 0.168, 0.8312, 0.9636], ["O", 0.3316, 0.6876, 0.5813], ["Mg", 0.6469, 0.5711, 0.8061], ["Sr", 0.9963, 0.5638, 0.6735], ["Sr", 0.8186, 0.3423, 0.9363], ["O", 0.5619, 0.0643, 0.7941], ["Sr", 0.3754, 0.0414, 0.9359], ["Sr", 0.1524, 0.524, 0.7333], ["Sr", 0.5252, 0.4445, 0.946], ["O", 0.4148, 0.35, 0.6408], ["Sr", 0.698, 0.5166, 0.6124], ["Sr", 0.5978, 0.9125, 0.7629], ["O", 0.8537, 0.6721, 0.8171], ["Mg", 0.1227, 0.2085, 0.8392], ["Mg", 0.4916, 0.8346, 0.9521], ["O", 0.2352, 0.7886, 0.836], ["O", 0.1401, 0.7319, 0.7124], ["Sr", 0.1727, 0.6344, 0.9358], ["Sr", 0.6552, 0.7717, 0.7015], ["Sr", 0.4711, 0.4674, 0.7458], ["Sr", 0.6897, 0.2945, 0.7683], ["Sr", 0.2516, 0.9766, 0.6878], ["Sr", 0.3485, 0.5189, 0.6145], ["Sr", 0.1506, 0.1892, 0.9335], ["Sr", 0.7364, 0.0809, 0.8248], ["Mg", 0.5503, 0.1349, 0.7141], ["Sr", 0.7393, 0.7845, 0.8437], ["Sr", 0.5178, 0.1756, 0.6234], ["O", 0.8113, 0.8516, 0.7403], ["Mg", 0.4978, 0.8708, 0.5909], ["O", 0.1691, 0.3392, 0.5848], ["O", 0.8363, 0.1735, 0.9667], ["O", 0.1067, 0.8621, 0.7687], ["Sr", 0.2027, 0.3315, 0.6812], ["O", 0.116, 0.0889, 0.7037], ["O", 0.541, 0.3894, 0.7876], ["O", 0.6301, 0.7452, 0.7962], ["O", 0.124, 0.9142, 0.6436], ["Sr", 0.3242, 0.0055, 0.8079], ["O", 0.0003, 0.9979, 0.9662], ["Mg", 0.8379, 0.0106, 0.9523], ["O", 0.6929, 0.896, 0.6585], ["O", 0.4864, 0.2609, 0.9075], ["Sr", 0.5924, 0.4212, 0.68], ["O", 0.4435, 0.5425, 0.7011], ["O", 0.5089, 0.5061, 0.5829], ["O", 0.5077, 0.0986, 0.6748], ["O", 0.6651, 0.8389, 0.9657], ["O", 0.6494, 0.3292, 0.9668], ["O", 0.3431, 0.1405, 0.5829], ["O", 0.4355, 0.9244, 0.621], ["O", 0.1913, 0.4238, 0.8304], ["Sr", 0.3894, 0.6884, 0.8154], ["Sr", 0.9543, 0.7885, 0.9322], ["Sr", 0.0875, 0.3281, 0.7878], ["Sr", 0.9108, 0.6941, 0.732], ["O", 0.6692, 0.3291, 0.5835], ["O", 0.5113, 0.0041, 0.968], ["O", 0.9545, 0.5644, 0.9061], ["O", 0.0083, 0.0018, 0.5829], ["O", 0.2082, 0.3356, 0.7472], ["Sr", 0.7848, 0.1724, 0.6727], ["Mg", 0.3266, 0.1656, 0.8808], ["Mg", 0.9927, 0.01, 0.8823], ["O", 0.646, 0.8281, 0.5816], ["O", 0.3331, 0.1914, 0.9658], ["O", 0.5229, 0.5645, 0.9047], ["O", 0.812, 0.6687, 0.6868], ["O", 0.9307, 0.0372, 0.8445], ["O", 0.8199, 0.1538, 0.5838], ["Sr", 0.3312, 0.4882, 0.8716], ["O", 0.7911, 0.6431, 0.9658], ["Sr", 0.6494, 0.4715, 0.8801], ["O", 0.1915, 0.5985, 0.6418], ["Sr", 0.1873, 0.1472, 0.6167], ["Sr", 0.0332, 0.7299, 0.8684], ["Sr", 0.9636, 0.354, 0.6147], ["O", 0.6837, 0.0583, 0.7192], ["O", 0.1788, 0.9672, 0.8957], ["O", 0.3469, 0.6627, 0.9682], ["O", 0.1829, 0.2279, 0.8782]]}, "structure_after_r2scan": {"lattice_angstrom": [[9.228, 5.328, 0.0], [-9.228, 5.328, 0.0], [0.0, 0.0, 49.873]], "sites_fractional": [["Si", 0.9968, 0.5012, 0.5513], ["Si", 0.1644, 0.8309, 0.541], ["Si", 0.0047, 0.003, 0.551], ["Si", 0.1663, 0.3324, 0.5524], ["Si", 0.3287, 0.662, 0.5494], ["Si", 0.3367, 0.1671, 0.5515], ["Si", 0.5024, 0.5003, 0.5512], ["Si", 0.6712, 0.83, 0.5494], ["Si", 0.5025, 0.0029, 0.5409], ["Si", 0.6666, 0.3348, 0.5516], ["Si", 0.8354, 0.6677, 0.5513], ["Si", 0.8317, 0.1615, 0.5516], ["C", 0.1655, 0.6645, 0.5362], ["C", 0.333, 0.9994, 0.5359], ["C", 0.1703, 0.1683, 0.5381], ["C", 0.3331, 0.4991, 0.5378], ["C", 0.5001, 0.8325, 0.5372], ["C", 0.5004, 0.3324, 0.5377], ["C", 0.6684, 0.6654, 0.5369], ["C", 0.8353, 0.9989, 0.5373], ["C", 0.6691, 0.169, 0.537], ["C", 0.8325, 0.5001, 0.5376], ["C", 0.0003, 0.8347, 0.5366], ["C", 0.9984, 0.3324, 0.5388], ["Si", 0.1654, 0.6646, 0.4981], ["Si", 0.333, 0.001, 0.4972], ["Si", 0.1677, 0.1684, 0.5001], ["Si", 0.3329, 0.4987, 0.4999], ["Si", 0.5005, 0.8327, 0.4982], ["Si", 0.4999, 0.3343, 0.5], ["Si", 0.6673, 0.6657, 0.4995], ["Si", 0.8348, 0.0004, 0.4997], ["Si", 0.6685, 0.1684, 0.4985], ["Si", 0.8321, 0.4996, 0.4999], ["Si", 0.9987, 0.8331, 0.4984], ["Si", 0.9994, 0.3324, 0.5004], ["C", 0.1667, 0.5, 0.4865], ["C", 0.3333, 0.8333, 0.4865], ["C", 0.1667, 1.0, 0.4865], ["C", 0.3333, 0.3333, 0.4865], ["C", 0.5, 0.6667, 0.4865], ["C", 0.5, 0.1667, 0.4865], ["C", 0.6667, 0.5, 0.4865], ["C", 0.8333, 0.8333, 0.4865], ["C", 0.6667, 1.0, 0.4865], ["C", 0.8333, 0.3333, 0.4865], ["C", 0.0, 0.6667, 0.4865], ["C", 0.0, 0.1667, 0.4865], ["Si", 0.1667, 0.5, 0.4485], ["Si", 0.3333, 0.8333, 0.4485], ["Si", 0.1667, 1.0, 0.4485], ["Si", 0.3333, 0.3333, 0.4485], ["Si", 0.5, 0.6667, 0.4485], ["Si", 0.5, 0.1667, 0.4485], ["Si", 0.6667, 0.5, 0.4485], ["Si", 0.8333, 0.8333, 0.4485], ["Si", 0.6667, 1.0, 0.4485], ["Si", 0.8333, 0.3333, 0.4485], ["Si", 0.0, 0.6667, 0.4485], ["Si", 0.0, 0.1667, 0.4485], ["C", 0.1667, 0.6667, 0.4359], ["C", 0.3333, 0.0, 0.4359], ["C", 0.1667, 0.1667, 0.4359], ["C", 0.3333, 0.5, 0.4359], ["C", 0.5, 0.8333, 0.4359], ["C", 0.5, 0.3333, 0.4359], ["C", 0.6667, 0.6667, 0.4359], ["C", 0.8333, 0.0, 0.4359], ["C", 0.6667, 0.1667, 0.4359], ["C", 0.8333, 0.5, 0.4359], ["C", 0.0, 0.8333, 0.4359], ["C", 0.0, 0.3333, 0.4359], ["Si", 0.1667, 0.6667, 0.398], ["Si", 0.3333, 0.0, 0.398], ["Si", 0.1667, 0.1667, 0.398], ["Si", 0.3333, 0.5, 0.398], ["Si", 0.5, 0.8333, 0.398], ["Si", 0.5, 0.3333, 0.398], ["Si", 0.6667, 0.6667, 0.398], ["Si", 0.8333, 0.0, 0.398], ["Si", 0.6667, 0.1667, 0.398], ["Si", 0.8333, 0.5, 0.398], ["Si", 0.0, 0.8333, 0.398], ["Si", 0.0, 0.3333, 0.398], ["C", 1.0, 0.5, 0.3855], ["C", 0.1667, 0.8333, 0.3855], ["C", 0.0, 0.0, 0.3855], ["C", 0.1667, 0.3333, 0.3855], ["C", 0.3333, 0.6667, 0.3855], ["C", 0.3333, 0.1667, 0.3855], ["C", 0.5, 0.5, 0.3855], ["C", 0.6667, 0.8333, 0.3855], ["C", 0.5, 1.0, 0.3855], ["C", 0.6667, 0.3333, 0.3855], ["C", 0.8333, 0.6667, 0.3855], ["C", 0.8333, 0.1667, 0.3855], ["Si", 1.0, 0.5, 0.3475], ["Si", 0.1667, 0.8333, 0.3475], ["Si", 0.0, 0.0, 0.3475], ["Si", 0.1667, 0.3333, 0.3475], ["Si", 0.3333, 0.6667, 0.3475], ["Si", 0.3333, 0.1667, 0.3475], ["Si", 0.5, 0.5, 0.3475], ["Si", 0.6667, 0.8333, 0.3475], ["Si", 0.5, 1.0, 0.3475], ["Si", 0.6667, 0.3333, 0.3475], ["Si", 0.8333, 0.6667, 0.3475], ["Si", 0.8333, 0.1667, 0.3475], ["C", 0.1667, 0.6667, 0.3349], ["C", 0.3333, 0.0, 0.3349], ["C", 0.1667, 0.1667, 0.3349], ["C", 0.3333, 0.5, 0.3349], ["C", 0.5, 0.8333, 0.3349], ["C", 0.5, 0.3333, 0.3349], ["C", 0.6667, 0.6667, 0.3349], ["C", 0.8333, 0.0, 0.3349], ["C", 0.6667, 0.1667, 0.3349], ["C", 0.8333, 0.5, 0.3349], ["C", 0.0, 0.8333, 0.3349], ["C", 0.0, 0.3333, 0.3349], ["H", 0.1667, 0.6667, 0.3134], ["H", 0.3333, 0.0, 0.3134], ["H", 0.1667, 0.1667, 0.3134], ["H", 0.3333, 0.5, 0.3134], ["H", 0.5, 0.8333, 0.3134], ["H", 0.5, 0.3333, 0.3134], ["H", 0.6667, 0.6667, 0.3134], ["H", 0.8333, 0.0, 0.3134], ["H", 0.6667, 0.1667, 0.3134], ["H", 0.8333, 0.5, 0.3134], ["H", 0.0, 0.8333, 0.3134], ["H", 0.0, 0.3333, 0.3134], ["Si", 0.9987, 0.4995, 0.9991], ["Si", 0.1664, 0.8313, 0.9973], ["Si", 0.001, 0.9971, 0.9992], ["Si", 0.1649, 0.3333, 0.9981], ["Si", 0.3327, 0.6656, 0.0006], ["Si", 0.3293, 0.1677, 0.9986], ["Si", 0.4979, 0.5008, 0.0093], ["Si", 0.6658, 0.8341, 0.9998], ["Si", 0.5029, 0.003, 0.0005], ["Si", 0.6672, 0.3322, 0.9993], ["Si", 0.8267, 0.6592, 0.998], ["Si", 0.8344, 0.1697, 0.0001], ["C", 0.1664, 0.6668, 0.012], ["C", 0.3322, 0.0011, 0.0113], ["C", 0.1646, 0.1664, 0.012], ["C", 0.3298, 0.4981, 0.0134], ["C", 0.5001, 0.8331, 0.0129], ["C", 0.4988, 0.3329, 0.0125], ["C", 0.6663, 0.6683, 0.0129], ["C", 0.8338, 0.9994, 0.012], ["C", 0.6677, 0.1683, 0.0131], ["C", 0.8317, 0.4987, 0.0123], ["C", 0.9975, 0.8285, 0.0109], ["C", 0.0013, 0.3347, 0.0124], ["Si", 0.1663, 0.6673, 0.0498], ["Si", 0.332, 0.9995, 0.0496], ["Si", 0.1654, 0.166, 0.0498], ["Si", 0.3313, 0.4992, 0.0515], ["Si", 0.5001, 0.8338, 0.0504], ["Si", 0.4997, 0.3321, 0.0511], ["Si", 0.6678, 0.6681, 0.0513], ["Si", 0.8334, 0.0002, 0.05], ["Si", 0.6676, 0.1675, 0.0504], ["Si", 0.8338, 0.4998, 0.0499], ["Si", 0.0, 0.8319, 0.0494], ["Si", 0.0001, 0.3332, 0.05], ["C", 0.1667, 0.5, 0.063], ["C", 0.3333, 0.8333, 0.063], ["C", 0.1667, 1.0, 0.063], ["C", 0.3333, 0.3333, 0.063], ["C", 0.5, 0.6667, 0.063], ["C", 0.5, 0.1667, 0.063], ["C", 0.6667, 0.5, 0.063], ["C", 0.8333, 0.8333, 0.063], ["C", 0.6667, 1.0, 0.063], ["C", 0.8333, 0.3333, 0.063], ["C", 0.0, 0.6667, 0.063], ["C", 0.0, 0.1667, 0.063], ["Si", 0.1667, 0.5, 0.101], ["Si", 0.3333, 0.8333, 0.101], ["Si", 0.1667, 1.0, 0.101], ["Si", 0.3333, 0.3333, 0.101], ["Si", 0.5, 0.6667, 0.101], ["Si", 0.5, 0.1667, 0.101], ["Si", 0.6667, 0.5, 0.101], ["Si", 0.8333, 0.8333, 0.101], ["Si", 0.6667, 1.0, 0.101], ["Si", 0.8333, 0.3333, 0.101], ["Si", 0.0, 0.6667, 0.101], ["Si", 0.0, 0.1667, 0.101], ["C", 0.1667, 0.6667, 0.1136], ["C", 0.3333, 0.0, 0.1136], ["C", 0.1667, 0.1667, 0.1136], ["C", 0.3333, 0.5, 0.1136], ["C", 0.5, 0.8333, 0.1136], ["C", 0.5, 0.3333, 0.1136], ["C", 0.6667, 0.6667, 0.1136], ["C", 0.8333, 0.0, 0.1136], ["C", 0.6667, 0.1667, 0.1136], ["C", 0.8333, 0.5, 0.1136], ["C", 0.0, 0.8333, 0.1136], ["C", 0.0, 0.3333, 0.1136], ["Si", 0.1667, 0.6667, 0.1515], ["Si", 0.3333, 0.0, 0.1515], ["Si", 0.1667, 0.1667, 0.1515], ["Si", 0.3333, 0.5, 0.1515], ["Si", 0.5, 0.8333, 0.1515], ["Si", 0.5, 0.3333, 0.1515], ["Si", 0.6667, 0.6667, 0.1515], ["Si", 0.8333, 0.0, 0.1515], ["Si", 0.6667, 0.1667, 0.1515], ["Si", 0.8333, 0.5, 0.1515], ["Si", 0.0, 0.8333, 0.1515], ["Si", 0.0, 0.3333, 0.1515], ["C", 1.0, 0.5, 0.164], ["C", 0.1667, 0.8333, 0.164], ["C", 0.0, 0.0, 0.164], ["C", 0.1667, 0.3333, 0.164], ["C", 0.3333, 0.6667, 0.164], ["C", 0.3333, 0.1667, 0.164], ["C", 0.5, 0.5, 0.164], ["C", 0.6667, 0.8333, 0.164], ["C", 0.5, 1.0, 0.164], ["C", 0.6667, 0.3333, 0.164], ["C", 0.8333, 0.6667, 0.164], ["C", 0.8333, 0.1667, 0.164], ["Si", 1.0, 0.5, 0.2019], ["Si", 0.1667, 0.8333, 0.2019], ["Si", 0.0, 0.0, 0.2019], ["Si", 0.1667, 0.3333, 0.2019], ["Si", 0.3333, 0.6667, 0.2019], ["Si", 0.3333, 0.1667, 0.2019], ["Si", 0.5, 0.5, 0.2019], ["Si", 0.6667, 0.8333, 0.2019], ["Si", 0.5, 1.0, 0.2019], ["Si", 0.6667, 0.3333, 0.2019], ["Si", 0.8333, 0.6667, 0.2019], ["Si", 0.8333, 0.1667, 0.2019], ["C", 0.1667, 0.6667, 0.2146], ["C", 0.3333, 0.0, 0.2146], ["C", 0.1667, 0.1667, 0.2146], ["C", 0.3333, 0.5, 0.2146], ["C", 0.5, 0.8333, 0.2146], ["C", 0.5, 0.3333, 0.2146], ["C", 0.6667, 0.6667, 0.2146], ["C", 0.8333, 0.0, 0.2146], ["C", 0.6667, 0.1667, 0.2146], ["C", 0.8333, 0.5, 0.2146], ["C", 0.0, 0.8333, 0.2146], ["C", 0.0, 0.3333, 0.2146], ["H", 0.1667, 0.6667, 0.236], ["H", 0.3333, 0.0, 0.236], ["H", 0.1667, 0.1667, 0.236], ["H", 0.3333, 0.5, 0.236], ["H", 0.5, 0.8333, 0.236], ["H", 0.5, 0.3333, 0.236], ["H", 0.6667, 0.6667, 0.236], ["H", 0.8333, 0.0, 0.236], ["H", 0.6667, 0.1667, 0.236], ["H", 0.8333, 0.5, 0.236], ["H", 0.0, 0.8333, 0.236], ["H", 0.0, 0.3333, 0.236], ["O", 0.0035, 0.3406, 0.6977], ["O", 0.8917, 0.034, 0.9156], ["Mg", 0.4275, 0.2814, 0.8216], ["Sr", 0.8245, 0.9662, 0.6131], ["O", 0.5329, 0.4726, 0.8424], ["Sr", 0.6437, 0.8116, 0.9021], ["O", 0.1812, 0.349, 0.9659], ["Sr", 0.2114, 0.0876, 0.7521], ["O", 0.7795, 0.3638, 0.6454], ["O", 0.6138, 0.3246, 0.7256], ["Sr", 0.1658, 0.7581, 0.6109], ["Sr", 0.9226, 0.1094, 0.732], ["O", 0.3122, 0.704, 0.7691], ["O", 0.0142, 0.5298, 0.5829], ["O", 0.4201, 0.1309, 0.8477], ["O", 0.9952, 0.4997, 0.9669], ["Sr", 0.0504, 0.6258, 0.7989], ["O", 0.9987, 0.1615, 0.6434], ["O", 0.851, 0.686, 0.583], ["Sr", 0.4435, 0.8358, 0.6601], ["O", 0.8638, 0.0752, 0.781], ["O", 0.8633, 0.7914, 0.8856], ["O", 0.3656, 0.0101, 0.7341], ["O", 0.9623, 0.4255, 0.7689], ["O", 0.5667, 0.8378, 0.8544], ["Mg", 0.2467, 0.8138, 0.7465], ["O", 0.4342, 0.8323, 0.9169], ["Sr", 0.9001, 0.8706, 0.7885], ["Sr", 0.4003, 0.9058, 0.8711], ["Sr", 0.9422, 0.9105, 0.6688], ["O", 0.2228, 0.1483, 0.8061], ["O", 0.1688, 0.8287, 0.9643], ["O", 0.3289, 0.6801, 0.5816], ["Mg", 0.655, 0.5412, 0.8084], ["Sr", 0.0018, 0.5463, 0.674], ["Sr", 0.8227, 0.3342, 0.9374], ["O", 0.5623, 0.0325, 0.7938], ["Sr", 0.3767, 0.0335, 0.9365], ["Sr", 0.1545, 0.5016, 0.7347], ["Sr", 0.5255, 0.4368, 0.9469], ["O", 0.4164, 0.3412, 0.6407], ["Sr", 0.6983, 0.5127, 0.6127], ["Sr", 0.5992, 0.8806, 0.7631], ["O", 0.8599, 0.6486, 0.8211], ["Mg", 0.1292, 0.1814, 0.8385], ["Mg", 0.4934, 0.8292, 0.9533], ["O", 0.2317, 0.7583, 0.8357], ["O", 0.1396, 0.711, 0.7128], ["Sr", 0.1743, 0.6377, 0.9355], ["Sr", 0.6483, 0.7457, 0.7008], ["Sr", 0.4767, 0.4366, 0.7475], ["Sr", 0.6967, 0.2629, 0.768], ["Sr", 0.2454, 0.9568, 0.6887], ["Sr", 0.3444, 0.5065, 0.6152], ["Sr", 0.1524, 0.1822, 0.9343], ["Sr", 0.7333, 0.0563, 0.8252], ["Mg", 0.5468, 0.1167, 0.7149], ["Sr", 0.7352, 0.7584, 0.8454], ["Sr", 0.5197, 0.1745, 0.6238], ["O", 0.7978, 0.8198, 0.7406], ["Mg", 0.4985, 0.8563, 0.5904], ["O", 0.1665, 0.3332, 0.5849], ["O", 0.8376, 0.1702, 0.9676], ["O", 0.0956, 0.8284, 0.7687], ["Sr", 0.2046, 0.3097, 0.6828], ["O", 0.1037, 0.0629, 0.704], ["O", 0.5557, 0.3616, 0.7891], ["O", 0.6312, 0.7111, 0.7977], ["O", 0.1298, 0.9114, 0.6435], ["Sr", 0.3265, 0.9746, 0.807], ["O", 0.999, 0.9943, 0.9662], ["Mg", 0.8369, 0.0081, 0.9526], ["O", 0.6902, 0.8825, 0.6581], ["O", 0.4741, 0.2521, 0.9081], ["Sr", 0.5956, 0.4028, 0.6804], ["O", 0.448, 0.5092, 0.7027], ["O", 0.509, 0.5036, 0.5833], ["O", 0.5042, 0.0851, 0.6755], ["O", 0.6669, 0.835, 0.9663], ["O", 0.6521, 0.3264, 0.9671], ["O", 0.3444, 0.1352, 0.5827], ["O", 0.4406, 0.9267, 0.6183], ["O", 0.2016, 0.3979, 0.831], ["Sr", 0.3889, 0.6615, 0.8155], ["Sr", 0.9554, 0.7792, 0.9324], ["Sr", 0.0863, 0.2984, 0.7888], ["Sr", 0.9033, 0.6692, 0.7314], ["O", 0.6694, 0.3263, 0.5836], ["O", 0.5147, 0.0006, 0.9684], ["O", 0.9365, 0.5499, 0.9058], ["O", 0.0092, 0.9991, 0.5829], ["O", 0.2088, 0.3119, 0.748], ["Sr", 0.7851, 0.159, 0.6733], ["Mg", 0.3224, 0.1336, 0.8811], ["Mg", 0.9748, 0.01, 0.8819], ["O", 0.6499, 0.8235, 0.5815], ["O", 0.3338, 0.1864, 0.9662], ["O", 0.5362, 0.5589, 0.905], ["O", 0.8143, 0.654, 0.6858], ["O", 0.9283, 0.0207, 0.843], ["O", 0.8119, 0.145, 0.5837], ["Sr", 0.3411, 0.4573, 0.8721], ["O", 0.7914, 0.6416, 0.9663], ["Sr", 0.6588, 0.4525, 0.8828], ["O", 0.2028, 0.6039, 0.6423], ["Sr", 0.1886, 0.1393, 0.6169], ["Sr", 0.0299, 0.7207, 0.8678], ["Sr", 0.9597, 0.3435, 0.6139], ["O", 0.6782, 0.0377, 0.7202], ["O", 0.2022, 0.9342, 0.8971], ["O", 0.3429, 0.6589, 0.9684], ["O", 0.1767, 0.1939, 0.8783]]}, "definitions": "The barrier for holes is the channel's valence edge less the insulator's, and that for electrons is the insulator's conduction edge less the channel's. By our own rule, the glass's valence edge passes over one filled level for every 20 anions, which in oxides usually puts it 0.2 to 0.7 eV under the highest, and with nitrogen can put it further. Its conduction edge passes over up to as many empty levels that are spread over fewer than ten atoms.", "run_times": ["r²SCAN and HSE06 on the channel's crystal (8 atoms): 8 s on 16 vCPUs (Intel Xeon).", "melt, quench and vibrations of the glass with PET-MAD, 6 runs (110 atoms): 1,701 to 2,383 s each on 4 vCPUs (AMD EPYC).", "r²SCAN relaxation of the glass in the DFT code, 6 runs (110 atoms): 141 to 866 s each on 16 vCPUs (AMD EPYC, Intel Xeon).", "levels of the glass in the DFT code, once with HSE06 and twice with dielectric-dependent PBE0, 6 runs (110 atoms): 374 to 1,524 s each on 16 vCPUs (AMD EPYC, Intel Xeon).", "melt and quench of the insulator on the channel with PET-MAD, 10 runs (280 atoms): 1,104 to 1,965 s each on 16 vCPUs (AMD EPYC).", "r²SCAN relaxation of the stack in the DFT code, 10 runs (376 atoms): 377 to 716 s each on 16 vCPUs (Intel Xeon)."]}